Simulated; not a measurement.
{"formula": "NaBS2", "space_group": "R-3c", "property": "point defect", "of": {"defect": "S on B's site"}, "method": {"name": "r²SCAN supercell at one k-point, searched from several starting structures in PBEsol, corrected for its size, and set against HSE06's band edges", "program": "VASP 6.6.1, with our DFT code for the band edges and the permittivity, and pydefect 0.10.1 for the correction", "known_error": "This sort of defect wasn't checked systematically, but donors' levels deeper than 0.1 eV were 0.4 eV from measured ones on average, and anion vacancies' 0.6 eV, and localised holes were up to 0.8 eV too deep; formation energies were 0.5 eV off for Schottky and Frenkel pairs, nearly all in halides, and a like calculation of neutral oxygen vacancies was 0.8 eV off."}, "notes": ["Charges from +3 to −1 were calculated, in a supercell of 48 atoms whose images lie 10.0 Å apart. There, at one mean-value k-point, away from Γ, VASP relaxed 19 defect structures with PBEsol, and then, with r²SCAN, the best at each charge that the defect held. A relaxation stops, often at its first step in the second functional, once it is predicted to gain under 4 meV more in the first or 8 meV in the second, and that gain is counted. One that runs out of steps may have up to 50 meV left. The size correction (after Kumagai and Oba) uses a static permittivity of 7.4 to 9.5 by axis.", "The remaining notes are on the crystal's structure and ground state.", "The gap in r²SCAN is typically 20 to 30% too narrow, by our tests."], "caution": "Some of these results are doubtful; see the notes after them.", "values": {"host_band_gap_eV": 3.5, "stable_charges": [1, 0, -1], "transition_levels": [{"charges": "+1/0", "above_valence_band_eV": null, "below_conduction_band_eV": null}, {"charges": "0/-1", "above_valence_band_eV": 1.58, "below_conduction_band_eV": 1.91, "kind": "hole localised at the defect"}], "formation_energy_with_fermi_level_at_valence_band_top_eV": {"+1": 0.48, "0": 1.37, "-1": 2.95}, "formation_energy_with_fermi_level_in_mid_gap_eV": 1.2, "growth_for_these_energies": {"favours_the_defect": "most", "chemical_potentials_from_elements_at_0_K_eV": {"S": -0.07, "B": -1.42}, "in_equilibrium_with": ["solid Na₃BS₃ from the Materials Project", "solid Na₃B₅S₉ from the Materials Project", "solid Na₂B₂S₅ from the Materials Project"]}, "opposite_growth": {"chemical_potentials_from_elements_at_0_K_eV": {"S": -0.78, "B": -0.36}, "in_equilibrium_with": ["solid Na₃BS₃ from the Materials Project", "solid Na₃B₅S₉ from the Materials Project", "solid Na₄B₉S₉ (structure by analogy)"], "adds_to_formation_energy_eV": 1.78}, "unpaired_electrons": {"+1": 0, "0": 1, "-1": 0}, "capture_of_a_carrier": {"charge_before": 0, "captures": "electron", "zero_phonon_line_eV": 1.91, "relaxation_energy_eV": 0.9, "mean_phonon_energy_meV": 38, "huang_rhys_factor": 23.4, "classical_barrier_to_nonradiative_capture_eV": 0.29, "emission_peak_if_radiative_eV": 1.02, "emission_width_at_300_K_eV": 0.55}}, "structure": {"cell": {"a": 15.09, "c": 7.475}, "sites": [["Na", "18e", 0.4624, 0, 0.25], ["B", "18e", 0.1182, 0, 0.25], ["S", "18e", 0.2354, 0, 0.25], ["S", "18e", 0.8764, 0, 0.25]], "relaxed_in": "r²SCAN", "starting_structure": "a measured one from the Crystallography Open Database"}, "ground_state": {"method": "r²SCAN", "program": "our DFT code", "energy_above_hull_meV_per_atom": 3, "magnetic_order": "none"}, "notes_on_the_results": {"notes": ["Aligned by the mean electrostatic potential, HSE06's valence-band top lies 0.42 eV below r²SCAN's, and its conduction-band bottom 0.21 eV above r²SCAN's, whose gap is 2.87 eV with the supercell's settings. Unless it is said below, a deep level stays put while those edges move, so its depth changes by that edge's shift.", "The level (+1/0) isn't settled, since if the localised hole comes out too deep, it comes out too near the valence band. The crossing (+1/−1) doesn't depend on that, and lies 1.24 eV above the valence-band top. At the level (0/−1) the hole is localised on a pair of S that were 3.34 Å apart. Its energy is taken from the orbital that it empties, in the distorted cell with that orbital filled, since r²SCAN would spread it out, and moves with the valence-band top from r²SCAN to HSE06.", "At a charge of +1, it has 3 S at 1.96 to 2.10 Å, where B had 3 S at 1.77 to 1.83 Å, and lies 0.6 Å off the site. At a charge of −1, it has 2 S at 2.05 to 2.08 Å, where B had 3 S at 1.77 to 1.83 Å (of which 1 S is now 3.34 Å away), and lies 1.2 Å off the site. At a charge of 0 the defect has the localised hole. It is shared by two S, which close from 3.34 to 2.79 Å and hold 36% of its orbital each.", "These energies put the crystal 3 meV per atom above its competing phases of other formulas, which is within the functional's error, so it is taken as level with them, which narrows the chemical potentials' range or fixes them.", "At a charge of 0 the defect can capture an electron from the conduction-band bottom, which frees 1.91 eV. The atoms then move, by 4.1 amu^½ Å in mass-weighted distance, and give 0.90 eV to phonons, so the emission peaks at 1.02 eV. Of that relaxation, 0.27 eV is the correction for the cell's size, mostly for the ions' polarisation beyond it. The motion and its forces are only those within the cell. By the forces that set off that motion, the phonons' mean energy is 38 meV, and so the Huang–Rhys factor is 23. That makes the band 0.44 eV wide at half its height in the cold, and 0.55 eV at 300 K. The two states' parabolas cross 0.29 eV up, which is the classical barrier to capture without light. Any error in HSE06's gap passes into these energies. Stiff modes rule the phonons' mean energy, so the Huang–Rhys factor is a lower bound. In our tests in GaN, this method's emission peaks were 0.15 to 0.9 eV too low.", "These numbers aren't settled, and are only for information. Counted from the valence-band top, the runs put the level (+1/0) at 0.89 eV.", "With the Fermi level less than 0.54 eV below the conduction-band bottom its energy is below zero, so it would form until it had pushed the Fermi level back.", "Only the nearest neighbours are listed, so longer bonds may be left out. HSE06 often makes so wide a gap too narrow, by a few tenths of an eV or, in the widest, by over 2 eV, so levels may lie further from one edge or both than is given, and one just inside the true gap may be missed. The edges' error also passes into the formation energies of charged states, and of those with a shallow or localised carrier."]}, "run_times": {"this_property": ["Our DFT code, r²SCAN single point (24 atoms, 3×3×3 k-mesh): 10 s on 4 vCPUs (Intel Xeon).", "Our DFT code, HSE06 single point with band energies (24 atoms, 3×3×3 k-mesh, bands at 2 k-points): 94 s on 16 vCPUs (Intel Xeon).", "Our DFT code, r²SCAN single point with band energies (24 atoms, 54 k-points, bands at 4 k-points): 15 s on 4 vCPUs (Intel Xeon).", "Our DFT code, r²SCAN DFPT Γ-point phonons, permittivity and Born charges with their ground state (24 atoms, 32 k-points, further k-points of its own for the field's response): 1.8 min on 16 vCPUs (Intel Xeon).", "pydefect, finite-size charge corrections, 24 runs: 2 to 4 s each on 4 vCPUs (AMD EPYC), summing to 70 s.", "Its runs, timed or not, include those on the perfect crystal, and any on an element, but not those behind its hull of competing phases."]}}